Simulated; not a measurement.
{"series": "The resistance that guests add to the Σ9 (221)[1-10] symmetric tilt boundary of Rh (fcc)", "what_changes": "the guest", "about": "These values are gathered from the members' own records, and the series may have further members that aren't given here. A pair of members is compared in the methods that have both. The methods disagree on it if two put it in opposite orders, each by more than any stated margin, and it's otherwise too close to tell if one is within that margin. Signs are counted likewise. A percentage is null where the mean size is within the margin. Agreement between methods doesn't show that they're right.", "quantities": [{"quantity": "the added specific resistance at 1.15 guests per nm², in fΩ m²", "methods_and_checks": [{"for": ["Ag", "Al", "B", "C", "Cl", "Cu", "F", "H", "Mg", "Mo", "N", "O", "P", "Ru", "S", "Si", "Sn", "Ta", "Ti", "W", "Zn"], "about": "Landauer transmission from plane-wave DFT, in r²SCAN, PBEsol and LAK (the meta-GGA of Lebeda, Aschebrock and Kümmel), across one flat, ordered boundary that r²SCAN relaxed from potentials' proposals. The resistance leaves out the perfect crystals' ballistic one. We found no usable measurement of what a known amount of an impurity adds to a boundary's resistance. On elemental metals' clean boundaries this method missed its lab check, as in earlier studies, since real polycrystals resisted up to several times as much. The guests are an ordered array, relaxed from the lowest site that a dilute search found."}, {"for": ["Co", "Mn", "Ni"], "about": "The resistance leaves out the perfect crystals' ballistic one. We found no usable measurement of what a known amount of an impurity adds to a boundary's resistance. On elemental metals' clean boundaries this method missed its lab check, as in earlier studies, since real polycrystals resisted up to several times as much. The guests are an ordered array, relaxed from the lowest site that a dilute search found."}], "members": [{"member": "Ag", "note": "The clean boundary has 0.404 fΩ m² in r²SCAN. In r²SCAN and PBEsol and LAK this cell or the clean one lacks the second, refined self-consistent run, so their difference is less sure.", "r²SCAN": 0.025, "PBEsol": 0.023, "LAK": 0.029}, {"member": "Al", "note": "The clean boundary has 0.404 fΩ m² in r²SCAN. In r²SCAN and PBEsol and LAK this cell or the clean one lacks the second, refined self-consistent run, so their difference is less sure.", "r²SCAN": 0.059, "PBEsol": 0.06, "LAK": 0.059}, {"member": "B", "note": "The clean boundary has 0.404 fΩ m² in r²SCAN. In r²SCAN and PBEsol and LAK this cell or the clean one lacks the second, refined self-consistent run, so their difference is less sure.", "r²SCAN": 0.015, "PBEsol": 0.015, "LAK": 0.015}, {"member": "C", "note": "The clean boundary has 0.404 fΩ m² in r²SCAN. In r²SCAN and PBEsol and LAK this cell or the clean one lacks the second, refined self-consistent run, so their difference is less sure.", "r²SCAN": 0.028, "PBEsol": 0.029, "LAK": 0.027}, {"member": "Cl", "note": "The clean boundary has 0.404 fΩ m² in r²SCAN. In r²SCAN and PBEsol and LAK this cell or the clean one lacks the second, refined self-consistent run, so their difference is less sure.", "r²SCAN": 0.036, "PBEsol": 0.034, "LAK": 0.039}, {"member": "Co", "r²SCAN": 0.011, "PBEsol": 0.001, "LDA": -0.002}, {"member": "Cu", "note": "The clean boundary has 0.404 fΩ m² in r²SCAN. In r²SCAN and PBEsol and LAK this cell or the clean one lacks the second, refined self-consistent run, so their difference is less sure.", "r²SCAN": 0.048, "PBEsol": 0.047, "LAK": 0.05}, {"member": "F", "note": "The clean boundary has 0.405 fΩ m² in r²SCAN. In r²SCAN and PBEsol and LAK this cell or the clean one lacks the second, refined self-consistent run, so their difference is less sure.", "r²SCAN": 0.027, "PBEsol": 0.029, "LAK": 0.028}, {"member": "H", "note": "The clean boundary has 0.404 fΩ m² in r²SCAN. In r²SCAN and PBEsol and LAK this cell or the clean one lacks the second, refined self-consistent run, so their difference is less sure.", "r²SCAN": 0.002, "PBEsol": 0.001, "LAK": 0.002}, {"member": "Mg", "note": "The clean boundary has 0.404 fΩ m² in r²SCAN. In r²SCAN and PBEsol and LAK this cell or the clean one lacks the second, refined self-consistent run, so their difference is less sure.", "r²SCAN": 0.06, "PBEsol": 0.06, "LAK": 0.06}, {"member": "Mn", "r²SCAN": 0.042, "PBEsol": 0.03, "LDA": 0.027}, {"member": "Mo", "note": "The clean boundary has 0.404 fΩ m² in r²SCAN. In r²SCAN and PBEsol and LAK this cell or the clean one lacks the second, refined self-consistent run, so their difference is less sure.", "r²SCAN": 0.046, "PBEsol": 0.045, "LAK": 0.045}, {"member": "N", "note": "The clean boundary has 0.404 fΩ m² in r²SCAN. In r²SCAN and PBEsol and LAK this cell or the clean one lacks the second, refined self-consistent run, so their difference is less sure.", "r²SCAN": 0.031, "PBEsol": 0.032, "LAK": 0.032}, {"member": "Ni", "r²SCAN": 0.028, "PBEsol": 0.02, "LDA": 0.02}, {"member": "O", "note": "The clean boundary has 0.404 fΩ m² in r²SCAN. In r²SCAN and PBEsol and LAK this cell or the clean one lacks the second, refined self-consistent run, so their difference is less sure.", "r²SCAN": 0.03, "PBEsol": 0.028, "LAK": 0.032}, {"member": "P", "note": "The clean boundary has 0.404 fΩ m² in r²SCAN. In r²SCAN and PBEsol and LAK this cell or the clean one lacks the second, refined self-consistent run, so their difference is less sure.", "r²SCAN": 0.031, "PBEsol": 0.031, "LAK": 0.031}, {"member": "Ru", "note": "The clean boundary has 0.404 fΩ m² in r²SCAN. In r²SCAN and PBEsol and LAK this cell or the clean one lacks the second, refined self-consistent run, so their difference is less sure.", "r²SCAN": 0.018, "PBEsol": 0.018, "LAK": 0.018}, {"member": "S", "note": "The clean boundary has 0.404 fΩ m² in r²SCAN. In r²SCAN and PBEsol and LAK this cell or the clean one lacks the second, refined self-consistent run, so their difference is less sure.", "r²SCAN": 0.034, "PBEsol": 0.034, "LAK": 0.035}, {"member": "Si", "note": "The clean boundary has 0.404 fΩ m² in r²SCAN. In r²SCAN and PBEsol and LAK this cell or the clean one lacks the second, refined self-consistent run, so their difference is less sure.", "r²SCAN": 0.035, "PBEsol": 0.034, "LAK": 0.037}, {"member": "Sn", "note": "The clean boundary has 0.404 fΩ m² in r²SCAN. In r²SCAN and PBEsol and LAK this cell or the clean one lacks the second, refined self-consistent run, so their difference is less sure.", "r²SCAN": 0.055, "PBEsol": 0.054, "LAK": 0.058}, {"member": "Ta", "note": "The clean boundary has 0.404 fΩ m² in r²SCAN. In r²SCAN and PBEsol and LAK this cell or the clean one lacks the second, refined self-consistent run, so their difference is less sure.", "r²SCAN": 0.051, "PBEsol": 0.051, "LAK": 0.051}, {"member": "Ti", "note": "The clean boundary has 0.404 fΩ m² in r²SCAN. In r²SCAN and PBEsol and LAK this cell or the clean one lacks the second, refined self-consistent run, so their difference is less sure.", "r²SCAN": 0.052, "PBEsol": 0.053, "LAK": 0.052}, {"member": "W", "note": "The clean boundary has 0.404 fΩ m² in r²SCAN. In r²SCAN and PBEsol and LAK this cell or the clean one lacks the second, refined self-consistent run, so their difference is less sure.", "r²SCAN": 0.047, "PBEsol": 0.047, "LAK": 0.047}, {"member": "Zn", "note": "The clean boundary has 0.404 fΩ m² in r²SCAN. In r²SCAN and PBEsol and LAK this cell or the clean one lacks the second, refined self-consistent run, so their difference is less sure.", "r²SCAN": 0.045, "PBEsol": 0.044, "LAK": 0.048}], "agreement": {"margin": 0.012, "PBEsol against r²SCAN": {"on_each_member's_sign": {"agree": 22, "disagree": 0, "too_close_to_tell": 2}, "on_each_pair's_order": {"agree": 161, "disagree": 0, "too_close_to_tell": 115}, "mean_difference": -0.0015, "mean_absolute_difference_as_percent_of_the_mean_size": 5.6, "mean_absolute_difference_in_changes_between_members_as_percent_of_their_mean_size": 18.0}, "LAK against r²SCAN": {"on_each_member's_sign": {"agree": 20, "disagree": 0, "too_close_to_tell": 1}, "on_each_pair's_order": {"agree": 122, "disagree": 0, "too_close_to_tell": 88}, "mean_difference": 0.000952, "mean_absolute_difference_as_percent_of_the_mean_size": 3.1, "mean_absolute_difference_in_changes_between_members_as_percent_of_their_mean_size": 9.0}, "LDA against r²SCAN": {"on_each_member's_sign": {"agree": 2, "disagree": 0, "too_close_to_tell": 1}, "on_each_pair's_order": {"agree": 2, "disagree": 0, "too_close_to_tell": 1}, "mean_difference": -0.012, "mean_absolute_difference_as_percent_of_the_mean_size": 44.4, "mean_absolute_difference_in_changes_between_members_as_percent_of_their_mean_size": 22.6}}}, {"quantity": "the added specific resistance at 2.31 guests per nm², in fΩ m²", "methods_and_checks": [{"for": ["Ag", "Al", "B", "C", "Cl", "Cu", "F", "H", "Mg", "Mo", "N", "O", "P", "Ru", "S", "Si", "Sn", "Ta", "Ti", "W", "Zn"], "about": "Landauer transmission from plane-wave DFT, in r²SCAN, PBEsol and LAK (the meta-GGA of Lebeda, Aschebrock and Kümmel), across one flat, ordered boundary that r²SCAN relaxed from potentials' proposals. The resistance leaves out the perfect crystals' ballistic one. We found no usable measurement of what a known amount of an impurity adds to a boundary's resistance. On elemental metals' clean boundaries this method missed its lab check, as in earlier studies, since real polycrystals resisted up to several times as much. The guests are an ordered array, relaxed from the lowest site that a dilute search found."}, {"for": ["Co", "Mn", "Ni"], "about": "The resistance leaves out the perfect crystals' ballistic one. We found no usable measurement of what a known amount of an impurity adds to a boundary's resistance. On elemental metals' clean boundaries this method missed its lab check, as in earlier studies, since real polycrystals resisted up to several times as much. The guests are an ordered array, relaxed from the lowest site that a dilute search found."}], "members": [{"member": "Ag", "note": "The clean boundary has 0.404 fΩ m² in r²SCAN. In r²SCAN and PBEsol and LAK this cell or the clean one lacks the second, refined self-consistent run, so their difference is less sure.", "r²SCAN": 0.051, "PBEsol": 0.048, "LAK": 0.057}, {"member": "Al", "note": "The clean boundary has 0.404 fΩ m² in r²SCAN. In r²SCAN and PBEsol and LAK this cell or the clean one lacks the second, refined self-consistent run, so their difference is less sure. In the transmission's longer slab r²SCAN leaves a force of 0.10 eV/Å on a relaxed atom.", "r²SCAN": 0.123, "PBEsol": 0.124, "LAK": 0.121}, {"member": "B", "note": "The clean boundary has 0.404 fΩ m² in r²SCAN. In r²SCAN and PBEsol and LAK this cell or the clean one lacks the second, refined self-consistent run, so their difference is less sure.", "r²SCAN": 0.033, "PBEsol": 0.033, "LAK": 0.033}, {"member": "C", "note": "The clean boundary has 0.404 fΩ m² in r²SCAN. In r²SCAN and PBEsol and LAK this cell or the clean one lacks the second, refined self-consistent run, so their difference is less sure.", "r²SCAN": 0.061, "PBEsol": 0.063, "LAK": 0.059}, {"member": "Cl", "note": "The clean boundary has 0.404 fΩ m² in r²SCAN. In r²SCAN and PBEsol and LAK this cell or the clean one lacks the second, refined self-consistent run, so their difference is less sure.", "r²SCAN": 0.061, "PBEsol": 0.061, "LAK": 0.062}, {"member": "Co", "r²SCAN": 0.04, "PBEsol": 0.011, "LDA": 0.002}, {"member": "Cu", "note": "The clean boundary has 0.404 fΩ m² in r²SCAN. In r²SCAN and PBEsol and LAK this cell or the clean one lacks the second, refined self-consistent run, so their difference is less sure.", "r²SCAN": 0.087, "PBEsol": 0.083, "LAK": 0.088}, {"member": "F", "note": "The clean boundary has 0.405 fΩ m² in r²SCAN. In r²SCAN and PBEsol and LAK this cell or the clean one lacks the second, refined self-consistent run, so their difference is less sure.", "r²SCAN": 0.051, "PBEsol": 0.057, "LAK": 0.047}, {"member": "H", "note": "The clean boundary has 0.404 fΩ m² in r²SCAN. In r²SCAN and PBEsol and LAK this cell or the clean one lacks the second, refined self-consistent run, so their difference is less sure.", "r²SCAN": 0.003, "PBEsol": 0.004, "LAK": 0.003}, {"member": "Mg", "note": "The clean boundary has 0.404 fΩ m² in r²SCAN. In r²SCAN and PBEsol and LAK this cell or the clean one lacks the second, refined self-consistent run, so their difference is less sure. In the transmission's longer slab r²SCAN leaves a force of 0.10 eV/Å on a relaxed atom.", "r²SCAN": 0.112, "PBEsol": 0.111, "LAK": 0.11}, {"member": "Mn", "r²SCAN": 0.093, "PBEsol": 0.065, "LDA": 0.059}, {"member": "Mo", "note": "The clean boundary has 0.404 fΩ m² in r²SCAN. In r²SCAN and PBEsol and LAK this cell or the clean one lacks the second, refined self-consistent run, so their difference is less sure.", "r²SCAN": 0.099, "PBEsol": 0.096, "LAK": 0.1}, {"member": "N", "note": "The clean boundary has 0.404 fΩ m² in r²SCAN. In r²SCAN and PBEsol and LAK this cell or the clean one lacks the second, refined self-consistent run, so their difference is less sure.", "r²SCAN": 0.066, "PBEsol": 0.067, "LAK": 0.067}, {"member": "Ni", "r²SCAN": 0.051, "PBEsol": 0.042, "LDA": 0.042}, {"member": "O", "note": "The clean boundary has 0.404 fΩ m² in r²SCAN. In r²SCAN and PBEsol and LAK this cell or the clean one lacks the second, refined self-consistent run, so their difference is less sure.", "r²SCAN": 0.049, "PBEsol": 0.046, "LAK": 0.055}, {"member": "P", "note": "The clean boundary has 0.404 fΩ m² in r²SCAN. In r²SCAN and PBEsol and LAK this cell or the clean one lacks the second, refined self-consistent run, so their difference is less sure.", "r²SCAN": 0.078, "PBEsol": 0.077, "LAK": 0.079}, {"member": "Ru", "note": "The clean boundary has 0.404 fΩ m² in r²SCAN. In r²SCAN and PBEsol and LAK this cell or the clean one lacks the second, refined self-consistent run, so their difference is less sure.", "r²SCAN": 0.035, "PBEsol": 0.035, "LAK": 0.035}, {"member": "S", "note": "The clean boundary has 0.404 fΩ m² in r²SCAN. In r²SCAN and PBEsol and LAK this cell or the clean one lacks the second, refined self-consistent run, so their difference is less sure.", "r²SCAN": 0.086, "PBEsol": 0.084, "LAK": 0.088}, {"member": "Si", "note": "The clean boundary has 0.404 fΩ m² in r²SCAN. In r²SCAN and PBEsol and LAK this cell or the clean one lacks the second, refined self-consistent run, so their difference is less sure. In the transmission's longer slab r²SCAN leaves a force of 0.10 eV/Å on a relaxed atom.", "r²SCAN": 0.072, "PBEsol": 0.072, "LAK": 0.072}, {"member": "Sn", "note": "The clean boundary has 0.404 fΩ m² in r²SCAN. In r²SCAN and PBEsol and LAK this cell or the clean one lacks the second, refined self-consistent run, so their difference is less sure.", "r²SCAN": 0.108, "PBEsol": 0.103, "LAK": 0.114}, {"member": "Ta", "note": "The clean boundary has 0.404 fΩ m² in r²SCAN. In r²SCAN and PBEsol and LAK this cell or the clean one lacks the second, refined self-consistent run, so their difference is less sure.", "r²SCAN": 0.113, "PBEsol": 0.109, "LAK": 0.116}, {"member": "Ti", "note": "The clean boundary has 0.404 fΩ m² in r²SCAN. In r²SCAN and PBEsol and LAK this cell or the clean one lacks the second, refined self-consistent run, so their difference is less sure.", "r²SCAN": 0.118, "PBEsol": 0.116, "LAK": 0.119}, {"member": "W", "note": "The clean boundary has 0.404 fΩ m² in r²SCAN. In r²SCAN and PBEsol and LAK this cell or the clean one lacks the second, refined self-consistent run, so their difference is less sure.", "r²SCAN": 0.106, "PBEsol": 0.103, "LAK": 0.109}, {"member": "Zn", "note": "The clean boundary has 0.404 fΩ m² in r²SCAN. In r²SCAN and PBEsol and LAK this cell or the clean one lacks the second, refined self-consistent run, so their difference is less sure.", "r²SCAN": 0.08, "PBEsol": 0.078, "LAK": 0.082}], "agreement": {"margin": 0.012, "PBEsol against r²SCAN": {"on_each_member's_sign": {"agree": 22, "disagree": 0, "too_close_to_tell": 2}, "on_each_pair's_order": {"agree": 205, "disagree": 1, "too_close_to_tell": 70}, "mean_difference": -0.00367, "mean_absolute_difference_as_percent_of_the_mean_size": 6.2, "mean_absolute_difference_in_changes_between_members_as_percent_of_their_mean_size": 19.3}, "LAK against r²SCAN": {"on_each_member's_sign": {"agree": 20, "disagree": 0, "too_close_to_tell": 1}, "on_each_pair's_order": {"agree": 162, "disagree": 0, "too_close_to_tell": 48}, "mean_difference": 0.00114, "mean_absolute_difference_as_percent_of_the_mean_size": 2.8, "mean_absolute_difference_in_changes_between_members_as_percent_of_their_mean_size": 7.9}, "LDA against r²SCAN": {"on_each_member's_sign": {"agree": 2, "disagree": 0, "too_close_to_tell": 1}, "on_each_pair's_order": {"agree": 2, "disagree": 0, "too_close_to_tell": 1}, "mean_difference": -0.027, "mean_absolute_difference_as_percent_of_the_mean_size": 44.0, "mean_absolute_difference_in_changes_between_members_as_percent_of_their_mean_size": 54.7}}}, {"quantity": "the added specific resistance at 4.62 guests per nm², in fΩ m²", "methods_and_checks": [{"for": ["Ag", "Al", "B", "C", "Cl", "Cu", "F", "H", "Mg", "Mo", "N", "O", "P", "Ru", "S", "Si", "Sn", "Ta", "Ti", "W", "Zn"], "about": "Landauer transmission from plane-wave DFT, in r²SCAN, PBEsol and LAK (the meta-GGA of Lebeda, Aschebrock and Kümmel), across one flat, ordered boundary that r²SCAN relaxed from potentials' proposals. The resistance leaves out the perfect crystals' ballistic one. We found no usable measurement of what a known amount of an impurity adds to a boundary's resistance. On elemental metals' clean boundaries this method missed its lab check, as in earlier studies, since real polycrystals resisted up to several times as much. The guests are an ordered array, relaxed from the lowest site that a dilute search found."}, {"for": ["Co", "Mn", "Ni"], "about": "The resistance leaves out the perfect crystals' ballistic one. We found no usable measurement of what a known amount of an impurity adds to a boundary's resistance. On elemental metals' clean boundaries this method missed its lab check, as in earlier studies, since real polycrystals resisted up to several times as much. The guests are an ordered array, relaxed from the lowest site that a dilute search found."}], "members": [{"member": "Ag", "note": "The clean boundary has 0.404 fΩ m² in r²SCAN. In r²SCAN and PBEsol and LAK this cell or the clean one lacks the second, refined self-consistent run, so their difference is less sure.", "r²SCAN": 0.15, "PBEsol": 0.144, "LAK": 0.154}, {"member": "Al", "note": "The clean boundary has 0.404 fΩ m² in r²SCAN. In r²SCAN and PBEsol and LAK this cell or the clean one lacks the second, refined self-consistent run, so their difference is less sure.", "r²SCAN": 0.272, "PBEsol": 0.269, "LAK": 0.269}, {"member": "B", "note": "The clean boundary has 0.404 fΩ m² in r²SCAN. In r²SCAN and PBEsol and LAK this cell or the clean one lacks the second, refined self-consistent run, so their difference is less sure.", "r²SCAN": 0.068, "PBEsol": 0.066, "LAK": 0.072}, {"member": "C", "note": "The clean boundary has 0.404 fΩ m² in r²SCAN. In r²SCAN and PBEsol and LAK this cell or the clean one lacks the second, refined self-consistent run, so their difference is less sure.", "r²SCAN": 0.126, "PBEsol": 0.133, "LAK": 0.123}, {"member": "Cl", "note": "The clean boundary has 0.404 fΩ m² in r²SCAN. From its start at the searched site the grains slid by 0.6 Å, and neighbours' distances changed by up to 0.7 Å. So the boundary has changed its form, and the added resistance includes that. In r²SCAN and PBEsol and LAK this cell or the clean one lacks the second, refined self-consistent run, so their difference is less sure.", "r²SCAN": 0.13, "PBEsol": 0.12, "LAK": 0.142}, {"member": "Co", "r²SCAN": 0.067, "PBEsol": 0.02, "LDA": 0.009}, {"member": "Cu", "note": "The clean boundary has 0.404 fΩ m² in r²SCAN. In r²SCAN and PBEsol and LAK this cell or the clean one lacks the second, refined self-consistent run, so their difference is less sure.", "r²SCAN": 0.163, "PBEsol": 0.156, "LAK": 0.171}, {"member": "F", "note": "The clean boundary has 0.405 fΩ m² in r²SCAN. From its start at the searched site the grains slid by 0.8 Å, and neighbours' distances changed by up to 1.5 Å. So the boundary has changed its form, and the added resistance includes that. In r²SCAN and PBEsol and LAK this cell or the clean one lacks the second, refined self-consistent run, so their difference is less sure.", "r²SCAN": 0.177, "PBEsol": 0.168, "LAK": 0.181}, {"member": "H", "note": "The clean boundary has 0.404 fΩ m² in r²SCAN. In r²SCAN and PBEsol and LAK this cell or the clean one lacks the second, refined self-consistent run, so their difference is less sure.", "r²SCAN": 0.004, "PBEsol": 0.005, "LAK": 0.004}, {"member": "Mg", "note": "The clean boundary has 0.404 fΩ m² in r²SCAN. In r²SCAN and PBEsol and LAK this cell or the clean one lacks the second, refined self-consistent run, so their difference is less sure.", "r²SCAN": 0.269, "PBEsol": 0.268, "LAK": 0.262}, {"member": "Mn", "r²SCAN": 0.177, "PBEsol": 0.118, "LDA": 0.106}, {"member": "Mo", "note": "The clean boundary has 0.404 fΩ m² in r²SCAN. In r²SCAN and PBEsol and LAK this cell or the clean one lacks the second, refined self-consistent run, so their difference is less sure.", "r²SCAN": 0.204, "PBEsol": 0.199, "LAK": 0.205}, {"member": "N", "note": "The clean boundary has 0.404 fΩ m² in r²SCAN. In r²SCAN and PBEsol and LAK this cell or the clean one lacks the second, refined self-consistent run, so their difference is less sure.", "r²SCAN": 0.141, "PBEsol": 0.144, "LAK": 0.142}, {"member": "Ni", "r²SCAN": 0.094, "PBEsol": 0.057, "LDA": 0.058}, {"member": "O", "note": "The clean boundary has 0.404 fΩ m² in r²SCAN. From its start at the searched site the grains slid by 0.5 Å, and neighbours' distances changed by up to 0.6 Å. So the boundary has changed its form, and the added resistance includes that. In r²SCAN and PBEsol and LAK this cell or the clean one lacks the second, refined self-consistent run, so their difference is less sure.", "r²SCAN": 0.148, "PBEsol": 0.138, "LAK": 0.159}, {"member": "P", "note": "The clean boundary has 0.404 fΩ m² in r²SCAN. In r²SCAN and PBEsol and LAK this cell or the clean one lacks the second, refined self-consistent run, so their difference is less sure.", "r²SCAN": 0.113, "PBEsol": 0.112, "LAK": 0.12}, {"member": "Ru", "note": "The clean boundary has 0.404 fΩ m² in r²SCAN. In r²SCAN and PBEsol and LAK this cell or the clean one lacks the second, refined self-consistent run, so their difference is less sure.", "r²SCAN": 0.076, "PBEsol": 0.075, "LAK": 0.076}, {"member": "S", "note": "The clean boundary has 0.404 fΩ m² in r²SCAN. In r²SCAN and PBEsol and LAK this cell or the clean one lacks the second, refined self-consistent run, so their difference is less sure.", "r²SCAN": 0.099, "PBEsol": 0.098, "LAK": 0.109}, {"member": "Si", "note": "The clean boundary has 0.404 fΩ m² in r²SCAN. In r²SCAN and PBEsol and LAK this cell or the clean one lacks the second, refined self-consistent run, so their difference is less sure.", "r²SCAN": 0.158, "PBEsol": 0.158, "LAK": 0.16}, {"member": "Sn", "note": "The clean boundary has 0.404 fΩ m² in r²SCAN. In r²SCAN and PBEsol and LAK this cell or the clean one lacks the second, refined self-consistent run, so their difference is less sure.", "r²SCAN": 0.227, "PBEsol": 0.216, "LAK": 0.239}, {"member": "Ta", "note": "The clean boundary has 0.404 fΩ m² in r²SCAN. In r²SCAN and PBEsol and LAK this cell or the clean one lacks the second, refined self-consistent run, so their difference is less sure.", "r²SCAN": 0.236, "PBEsol": 0.231, "LAK": 0.238}, {"member": "Ti", "note": "The clean boundary has 0.404 fΩ m² in r²SCAN. In r²SCAN and PBEsol and LAK this cell or the clean one lacks the second, refined self-consistent run, so their difference is less sure.", "r²SCAN": 0.232, "PBEsol": 0.229, "LAK": 0.233}, {"member": "W", "note": "The clean boundary has 0.404 fΩ m² in r²SCAN. In r²SCAN and PBEsol and LAK this cell or the clean one lacks the second, refined self-consistent run, so their difference is less sure.", "r²SCAN": 0.218, "PBEsol": 0.214, "LAK": 0.221}, {"member": "Zn", "note": "The clean boundary has 0.404 fΩ m² in r²SCAN. In r²SCAN and PBEsol and LAK this cell or the clean one lacks the second, refined self-consistent run, so their difference is less sure.", "r²SCAN": 0.177, "PBEsol": 0.171, "LAK": 0.18}], "agreement": {"margin": 0.012, "PBEsol against r²SCAN": {"on_each_member's_sign": {"agree": 23, "disagree": 0, "too_close_to_tell": 1}, "on_each_pair's_order": {"agree": 238, "disagree": 7, "too_close_to_tell": 31}, "mean_difference": -0.00904, "mean_absolute_difference_as_percent_of_the_mean_size": 6.4, "mean_absolute_difference_in_changes_between_members_as_percent_of_their_mean_size": 18.0}, "LAK against r²SCAN": {"on_each_member's_sign": {"agree": 20, "disagree": 0, "too_close_to_tell": 1}, "on_each_pair's_order": {"agree": 188, "disagree": 0, "too_close_to_tell": 22}, "mean_difference": 0.00343, "mean_absolute_difference_as_percent_of_the_mean_size": 2.9, "mean_absolute_difference_in_changes_between_members_as_percent_of_their_mean_size": 7.3}, "LDA against r²SCAN": {"on_each_member's_sign": {"agree": 2, "disagree": 0, "too_close_to_tell": 1}, "on_each_pair's_order": {"agree": 3, "disagree": 0}, "mean_difference": -0.055, "mean_absolute_difference_as_percent_of_the_mean_size": 48.8, "mean_absolute_difference_in_changes_between_members_as_percent_of_their_mean_size": 31.8}}}]}